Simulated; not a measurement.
{"formula": "BaLa2Ti3O10", "space_group": "Cmcm", "property": "Bader charges", "method": {"name": "r²SCAN, with Bader's analysis of the density", "program": "our DFT code", "known_error": "In our tests on over 100 crystals, our DFT code's and VASP's mean charges of an element differed by 0.01 e in the median, and by about 0.3 e at most, in perchlorates, where our DFT code's match a calculation with all the electrons."}, "notes": ["Sites are numbered by element in the order of the structure's list, and are given only where an element's atoms differ by 0.05 e or more.", "A Bader charge is not an oxidation state: in a salt it's usually smaller, and in an alloy it also counts how the atoms share the space.", "Our own script averages the atoms' charges, and gives any maximum of the density on a bond between two like atoms of a non-metal or metalloid to those atoms.", "The remaining notes are on the crystal's structure and ground state.", "The gap in r²SCAN is typically 20 to 30% too narrow, by our tests."], "structure": {"cell": {"a": 3.914, "b": 28.37, "c": 7.679}, "sites": [["Ba", "4c", 0, 0.2589, 0.25], ["La", "4c", 0, 0.4266, 0.25], ["La", "4c", 0, 0.579, 0.25], ["Ti", "4a", 0, 0, 0], ["Ti", "8f", 0, 0.1473, 0.5039], ["O", "4b", 0, 0.5, 0], ["O", "4c", 0, 0.1456, 0.25], ["O", "4c", 0, 0.875, 0.25], ["O", "4c", 0, 0.9865, 0.25], ["O", "8f", 0, 0.0669, 0.0424], ["O", "8f", 0, 0.2081, 0.5433], ["O", "8f", 0, 0.367, 0.0064]], "relaxed_in": "r²SCAN", "starting_structure": "a calculated one from the Materials Project"}, "values": {"mean_charges_e": {"Ba": 1.64, "La": 2.17, "Ti": 2.31, "O": -1.29}, "charges_of_unlike_sites_e": {"O1": -1.32, "O2": -1.29, "O3": -1.3, "O4": -1.31, "O5": -1.33, "O6": -1.21, "O7": -1.3}, "mean_basin_volumes_Å3": {"Ba": 25.0, "La": 17.2, "Ti": 6.9, "O": 13.3}}, "ground_state": {"method": "r²SCAN", "program": "our DFT code", "energy_above_hull_meV_per_atom": 0, "magnetic_order": "none"}, "run_times": {"this_property": ["Our DFT code, r²SCAN single point with Bader charges (32 atoms, 120 k-points): 22 s on 16 vCPUs (AMD EPYC)."]}}